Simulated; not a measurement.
{"film": "amorphous In–Ga–Zn oxide (In:Ga:Zn = 5:1:3)", "defect": "one added H", "method": "Plane-wave PAW DFT in VASP 6.6.1, with the potentials In_d, Ga_d_GW, Zn, O and H, at 450 eV, in a periodic amorphous cell of about 72 metal atoms, made self-consistent at the one k-point (¼, ¼, ¼). Each run begins with a rough one in PBEsol, which in a charged cell gives a BRMIX warning, as it starts from neutral atoms. Every run is a single point at a structure that r²SCAN relaxed in our DFT code, in a cell that a learned potential had quenched. A defect's structure is a minimum from a search about one site. It needn't be the lowest there, nor its charge the stable one. The cell has one defect for about 100 O, and a uniform background cancels any charge. Its O are matched to the perfect film's by the least movement, which also names any vacant site, and a distance from the defect is from the nearest of that site and its H. r²SCAN and LAK are meta-GGAs, and HSE06 is a screened hybrid. A quadrupole coupling, as NMR sees it, is C_Q = eQV_zz/h, where V_zz is the largest principal value in size of the electric field gradient at the nucleus, with the atoms at rest and no spin. η is that tensor's asymmetry, from 0 to 1, and near 1 the sign of C_Q means little. Q is 2.85783 for ²H, −25.58 for ¹⁷O, 772 for ¹¹⁵In, 107 for ⁷¹Ga and 122 for ⁶⁷Zn, in mb (Pyykkö, Mol. Phys. 116, 1328, 2018), the last good to 8%. The cores are frozen, so their polarisation is left out. The atoms described are any H, any hydroxyl's O, the nearest metal to any H on metal and, where electrons are trapped, the nearby metal or pair of metals whose spheres gain most s electrons in r²SCAN. Beside an H, those must also match the metals that hold the electrons in our DFT code. If that leaves no O or no metal, the most changed one is added, which is that within 4 Å whose 1s level the defect moves most, up or down. In, Ga and Zn count as bonded to O within 2.65, 2.35 and 2.5 Å, and to H within 2.45, 2.2 and 2.25, and H to O within 1.3.", "film's_making": "The film is modelled by 6 cubic, periodic and stoichiometric cells of 168 atoms, with no surface and no hydrogen of their own. A learned potential cooled each from a melt, at 10 K/ps from 1,900 to 700 K, at no pressure. 2 more of this film's cells were dropped for beginning to crystallise. r²SCAN relaxed the cells to zero pressure, though a cube keeps a shear stress of about 1 GPa, and aged them: it put a vacancy (neutral, and +2) or a proton at each O, or a hydride beside each metal atom, relaxed, undid that and relaxed again, and kept any form that was over 0.04 eV lower with no O–O or metal–metal bond. A wider search can still find lower ones. A sputtered or ALD film isn't made so, and its structure may differ.", "known_errors": "Against PySCF's r²SCAN with all electrons in 11 small molecules, the gradients at In, Ga and Zn were on average 10 to 12% too small with the usual potentials, and 2 to 4% with semicore ones, which free the next s and p shells. With either they were about 4% too small at O, and 3% too large at H. In four cells of amorphous InGaZnO₄, semicore potentials raised In's by 10%, Ga's by 9% and Zn's by 4%. No value here is corrected for that. In five defects' cells with the usual potentials, a cutoff of 600 eV or four k-points moved an element's in r²SCAN by under 1% on average. No larger cell was tried, and no second code has repeated a film.", "lab_check": "Against seven measured couplings of Zn, Ga and O in crystalline oxides and hydroxides, r²SCAN's median miss was 20%, which misses our bar of 15%, LAK's 20% and HSE06's 18%. r²SCAN's were 20 to 26% too small at three Ga, 43% at the one Zn, and up to 17% too large at three O. With semicore potentials, which we tried afterwards, its median miss was 18%. We found none at In or H, or in a film.", "series": "Quadrupole couplings: added H atoms in amorphous In–Ga–Zn oxide (In:Ga:Zn = 5:1:3)", "cell": {"name": "cell 5, site 82", "atoms_with_no_defect": "In40 Ga8 Zn24 O96", "side_Å": 12.97, "film's_density_g/cm³": 6.31}, "charge": "−1", "hydrogen_is": "H on metal", "atoms_within_4_Å_of_the_defect_or_described_below,_by_their_numbers_in_this_cell,_xyz_in_Å": "H 168: 0.00 0.00 0.00; Zn 63: -0.97 1.19 0.70; In 6: 1.16 0.96 -1.23; O 147: 0.96 -2.00 0.49; O 112: -0.60 2.15 -1.16; In 12: -0.41 -1.79 1.94; O 129: -1.81 -0.22 1.98; O 118: 2.47 0.99 0.53; O 126: -0.16 0.08 -2.84; O 96: 0.24 1.92 2.20; In 32: 3.02 -1.23 0.24; Ga 41: -0.55 -1.73 -2.78; O 82: 2.79 -0.53 -1.78; In 37: 2.10 0.62 2.58; O 152: -2.19 -1.95 -1.84; O 90: 0.66 -0.52 3.47; O 137: -2.63 2.36 0.61; In 14: -1.78 1.52 -2.88; O 145: -2.34 -2.72 0.95; O 115: 0.77 -2.85 -2.27; In 20: -0.96 0.92 3.75", "about_this_form": ["This form came from a search for H on metal, which usually isn't the lowest at this charge: in r²SCAN a hydroxyl beside a metal–metal bond is often lower."], "nuclei": [{"nucleus": "²H of atom 168", "is": "an H on metal", "neighbours_(and_how_many_O_each_metal_has)": "Zn at 1.68 Å (4 O), In at 1.94 Å (5 O); nearest O at 2.27 and 2.52 Å", "C_Q_MHz": {"r²SCAN": 0.037, "LAK": 0.038, "HSE06": 0.038}, "η": {"r²SCAN": 0.93, "LAK": 0.94, "HSE06": 0.9}}, {"nucleus": "¹⁷O of atom 112", "is": "the most changed O within 4 Å", "neighbours_(and_how_many_O_each_metal_has)": "Zn at 1.92 Å (5 O), In at 2.12 Å (5 O), Zn at 2.13 Å (4 O), In at 2.17 Å (6 O)", "from_the_defect_Å": 2.51, "in_the_perfect_film": "Zn at 1.93 Å (4 O), Zn at 2.08 Å (5 O), In at 2.09 Å (5 O), In at 2.26 Å (6 O)", "moved_from_there_Å": 0.38, "in_the_perfect_film_in_r²SCAN": {"C_Q_MHz": 2.59, "η": 0.75}, "C_Q_MHz": {"r²SCAN": 2.63, "LAK": 2.4, "HSE06": 2.9}, "η": {"r²SCAN": 0.29, "LAK": 0.32, "HSE06": 0.28}}, {"nucleus": "⁶⁷Zn of atom 63", "is": "the nearest metal to an H on metal", "neighbours": "O at 2.03, 2.06, 2.08 and 2.13 Å; H at 1.68 Å; nearest metal In at 2.88 Å", "from_the_defect_Å": 1.68, "in_the_perfect_film": "O at 1.93, 1.94, 2.01 and 2.02 Å; nearest metal Zn at 2.82 Å", "moved_from_there_Å": 0.2, "in_the_perfect_film_in_r²SCAN": {"C_Q_MHz": -22.3, "η": 0.96}, "C_Q_MHz": {"r²SCAN": 16.0, "LAK": 16.6, "HSE06": 16.8}, "η": {"r²SCAN": 0.55, "LAK": 0.58, "HSE06": 0.59}}], "other_atoms_within_4_Å": {"columns": "the atom (and its neighbours), its distance from the defect in Å, C_Q in MHz in the perfect film in r²SCAN, the same here in r²SCAN, LAK and HSE06, and η here in r²SCAN", "rows": ["In 6 (5 O and 1 H, was 5 O) 1.94 232 215 212 228 0.36", "O 147 (In3) 2.27 4.07 5.58 5.23 5.97 0.28", "In 12 (5 O) 2.68 245 266 265 280 0.59", "O 129 (In3Zn) 2.69 2.26 2.45 2.33 2.61 0.52", "O 118 (In4) 2.71 3.78 3.81 3.56 4.02 0.54", "O 126 (In3Ga, was In2Ga) 2.84 4.33 4.21 4.00 4.37 0.72", "O 96 (In3Zn) 2.93 2.03 2.05 1.98 2.10 0.62", "In 32 (6 O) 3.27 -225 -228 -226 -240 0.44", "Ga 41 (4 O) 3.32 -13.2 -13.7 -13.8 -14.5 0.73", "O 82 (In4) 3.35 2.27 2.18 2.03 2.32 0.20", "In 37 (5 O) 3.38 -255 -259 -255 -273 0.48", "O 152 (InGa2) 3.46 5.31 5.41 5.07 5.61 0.55", "O 90 (In3Zn) 3.58 1.61 1.70 1.53 1.84 0.66", "O 137 (GaZn3) 3.58 -2.82 2.80 2.70 2.89 0.91", "In 14 (6 O) 3.71 140 60 60 62 0.30", "O 145 (In3Zn) 3.71 1.84 1.83 1.65 1.98 0.52", "O 115 (In2Ga) 3.73 5.27 5.36 5.08 5.56 0.54", "In 20 (6 O) 3.98 113 92 91 98 0.76"]}, "run_times": ["r²SCAN ground state, with core levels and field gradients, in VASP, 2 runs (168 to 169 atoms): 644 to 848 s each on 16 vCPUs (AMD EPYC, Intel Xeon).", "LAK ground state, with core levels and field gradients, in VASP (169 atoms): 561 s on 16 vCPUs (AMD EPYC).", "HSE06 ground state, with core levels and field gradients, in VASP (169 atoms): 3,823 s on 16 vCPUs (AMD EPYC)."]}